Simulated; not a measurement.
{"formula": "Bi6O8S", "space_group": "R-3", "property": "point defect", "of": {"defect": "O vacancy", "site": ["O", "6c", 0, 0, 0.404]}, "method": {"name": "r²SCAN supercell at one k-point, searched from several starting structures in PBEsol, corrected for its size, and set against HSE06's band edges", "program": "VASP 6.6.1, with our DFT code for the band edges and the permittivity, and pydefect 0.10.1 for the correction", "known_error": "Seven anion vacancies' levels were 0.6 eV from measured ones on average; formation energies were 0.5 eV off for Schottky and Frenkel pairs, nearly all in halides, and a like calculation of neutral oxygen vacancies was 0.8 eV off."}, "notes": ["In such a compound of Bi, HSE06's gap may be too wide as well as too narrow, and the levels' depths err with it. The edges' error also passes into the formation energies of charged states, and of those with a shallow or localised carrier.", "The remaining notes are on the crystal's structure and ground state.", "With spin–orbit coupling a gap in r²SCAN is usually too narrow, so it needn't be nearer the real one than the gap without."], "caution": "Some of these results are doubtful; see the notes after them.", "values": {"host_band_gap_eV": 2.9, "stable_charges": [2, 0], "further_charges_may_be_stable": true, "transition_levels": [{"charges": "+2/0", "above_valence_band_eV": 2.37, "below_conduction_band_eV": 0.53}], "formation_energy_with_fermi_level_at_valence_band_top_eV": {"+2": -3.44, "+1": -1.03, "0": 1.3}, "formation_energy_with_fermi_level_in_mid_gap_eV": -0.54, "growth_for_these_energies": {"favours_the_defect": "most", "chemical_potentials_from_elements_at_0_K_eV": {"O": -2.14}, "in_equilibrium_with": ["the phases into which the crystal would decompose, in its place", "elemental Bi", "solid Bi₂O₂S from the Materials Project", "solid Bi₁₄O₂₀(SO₄) from the Materials Project"]}, "capture_of_a_carrier": {"charge_before": 0, "captures": "hole", "zero_phonon_line_eV": 2.34, "relaxation_energy_eV": 0.6, "mean_phonon_energy_meV": 36, "huang_rhys_factor": null, "classical_barrier_to_nonradiative_capture_eV": 1.26, "emission_peak_if_radiative_eV": 1.74, "emission_width_at_300_K_eV": 0.45}}, "structure": {"cell": {"a": 6.885, "c": 20.487}, "sites": [["Bi", "18f", 0.0004, 0.3203, 0.428], ["O", "6c", 0, 0, 0.404], ["O", "18f", 0.0529, 0.6417, 0.8002], ["S", "3a", 0, 0, 0]], "relaxed_in": "r²SCAN", "starting_structure": "a calculated one from the Alexandria database"}, "ground_state": {"method": "r²SCAN", "program": "our DFT code", "energy_above_hull_meV_per_atom": 26, "magnetic_order": "none"}, "notes_on_the_results": {"notes": ["The perfect crystal gains by a distortion that a defect or a carrier set off in another calculation, so it is probably unstable at 0 K, and these numbers are for the undistorted form.", "Charges from +2 to 0 were calculated, in a supercell of 60 atoms whose images lie 10.5 Å apart. There, at one mean-value k-point, away from Γ, VASP relaxed seven defect structures with PBEsol, and then, with r²SCAN, the best at each charge that the defect held. A relaxation stops, often at its first step in the second functional, once it is predicted to gain under 4 meV more in the first or 8 meV in the second, and that gain is counted. One that runs out of steps may have up to 50 meV left. The size correction (after Kumagai and Oba) uses a static permittivity of 26 to 36 by axis. Of two sites it is on the one that is lowest at a charge of +2, by 0.48 eV in PBEsol. Its other charges were started only there, and on another site its levels may differ.", "Aligned by the mean electrostatic potential, HSE06's valence-band top lies 0.38 eV below r²SCAN's, and its conduction-band bottom 0.16 eV above r²SCAN's, whose gap is 2.37 eV with the supercell's settings. These values leave out spin–orbit coupling, which narrows the ground state's gap by 0.24 eV. Unless it is said below, a deep level stays put while those edges move, so its depth changes by that edge's shift.", "The level (+2/0) takes more than one electron at once, but there the charge +1 lies 0.03 eV higher, so near that a negative U isn't shown.", "At a charge of +2, its 3 nearest Bi (at first 2.26 Å away) move about 0.3 Å outwards. At a charge of 0, its 3 nearest Bi (at first 2.26 Å away) move by under 0.05 Å on average.", "These energies put the crystal 26 meV per atom above its competing phases of other formulas, which is within the functional's error, so it is taken as level with them, which narrows the chemical potentials' range or fixes them.", "At a charge of 0 the defect can capture a hole from the valence-band top, which frees 2.34 eV. The atoms then move, by 13.3 amu^½ Å in mass-weighted distance, and give 0.60 eV to phonons, so the emission peaks at 1.74 eV. Of that relaxation, 0.22 eV is the correction for the cell's size, mostly for the ions' polarisation beyond it. The motion and its forces are only those within the cell. By the forces that set off that motion, the phonons' mean energy is 36 meV, and so the Huang–Rhys factor is 17. That makes the band 0.35 eV wide at half its height in the cold, and 0.45 eV at 300 K. The two states' parabolas cross 1.3 eV up, which is the classical barrier to capture without light. Any error in HSE06's gap passes into these energies. This capture is at the level (+1/0), 2.34 eV above the valence-band top and 0.56 eV below the conduction-band bottom. That isn't among the levels above, since the state at a charge of +1 misses being stable by 0.03 eV where it comes nearest. In that state, with one unpaired electron and 53% of the atoms' spin on six Bi and two O, its 3 nearest Bi (at first 2.26 Å away) move about 0.2 Å outwards. Stiff modes rule the phonons' mean energy, and far softer ones the atoms' motion, so that Huang–Rhys factor can't be trusted. In our tests in GaN, this method's emission peaks were 0.15 to 0.9 eV too low.", "No run was made at a negative charge, since the search stops where PBEsol shows no level of the defect's own for more electrons, so such a state isn't ruled out.", "O₂ is taken as no richer than at 1000 K and 1 bar, and all else is at 0 K. With the Fermi level less than 1.72 eV above the valence-band top its energy is below zero, so it would form until it had pushed the Fermi level back.", "The remaining notes are on the crystal's structure and ground state.", "The crystal's relaxation moved far from the starting structure.", "Without spin–orbit coupling, a wide gap in r²SCAN of an oxide of Bi is typically within about 10% of the measured edge of absorption."]}, "run_times": {"this_property": ["Our DFT code, r²SCAN single point (15 atoms, 50 k-points): 8 s on 4 vCPUs (AMD EPYC).", "Our DFT code, r²SCAN single point (15 atoms, 196 k-points): 7 s on 16 vCPUs (AMD EPYC).", "Our DFT code, HSE06 single point with band energies (15 atoms, 50 k-points, bands at 2 k-points): 69 s on 16 vCPUs (AMD EPYC).", "Our DFT code, r²SCAN single point with band energies (15 atoms, 81 k-points, bands at 4 k-points): 12 s on 4 vCPUs (AMD EPYC).", "Our DFT code, r²SCAN DFPT Γ-point phonons, permittivity and Born charges with their ground state (15 atoms, 4×4×4 k-mesh, further k-points of its own for the field's response): 47 s on 16 vCPUs (AMD EPYC).", "pydefect, finite-size charge corrections, 9 runs: 2 to 3 s each on 4 vCPUs (AMD EPYC), summing to 25 s.", "Its runs, timed or not, include those on the perfect crystal, and any on an element, but not those behind its hull of competing phases."]}}